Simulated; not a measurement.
{"formula": "BaPd2F6", "space_group": "I4/mmm", "property": "effective masses", "method": {"name": "r²SCAN without spin–orbit coupling or phonons, as the bare bands' conductivity masses, averaged over each edge's carriers at 300 K", "program": "The DFT code and BoltzTraP2 26.3.1", "known_error": "We have no test on magnets, whose masses depend strongly on the functional."}, "notes": ["A carrier's mass is the harmonic mean over directions.", "The distance to the next band is the least at one k-point, among the states within 0.1 eV of the edge.", "The masses are averaged over magnetic domains.", "The moments are held in their order, which a real crystal may have lost at 300 K. Another order, even of nearly the same energy, can halve or double a heavy mass.", "Values are capped at 50 mₑ. A heavier mass is only rough, and the interpolation's noise can make it far too light.", "The remaining notes are on the crystal's structure and ground state.", "r²SCAN can choose the wrong magnetic order, or give one to a crystal that really has none."], "caution": "Some of these results are doubtful; see the notes after them.", "values": {"electron_mass_mₑ": 1.8, "electron_masses_by_direction_mₑ": {"in the ab plane": 1.2, "along c": "over 50"}, "electron_density_of_states_mass_mₑ": 4.7, "effective_density_of_conduction_states_at_300_K_per_cm3": 2.6e+20, "distance_to_the_next_conduction_band_of_its_spin_eV": 0.0, "hole_mass_mₑ": 2.5, "hole_masses_by_direction_mₑ": {"in the ab plane": 1.9, "along c": 7.1}, "hole_density_of_states_mass_mₑ": 5.9, "effective_density_of_valence_states_at_300_K_per_cm3": 3.6e+20, "distance_to_the_next_valence_band_of_its_spin_eV": 0.31}, "structure": {"cell": {"a": 4.531, "c": 13.973}, "sites": [["Ba", "2a", 0, 0, 0], ["Pd", "4d", 0, 0.5, 0.25], ["F", "4e", 0, 0, 0.2457], ["F", "8g", 0, 0.5, 0.1035]], "relaxed_in": "r²SCAN", "starting_structure": "a calculated one from the Alexandria database"}, "ground_state": {"method": "r²SCAN", "program": "dft", "energy_above_hull_meV_per_atom": 72, "magnetic_order": "antiferromagnetic"}, "notes_on_the_results": {"notes": ["Electrons: 1.18 mₑ in the ab plane and 1800 along c, with a harmonic mean of 1.77. Their density-of-states mass, with all bands and valleys, is 4.72 mₑ. At the edge's own wavevector, the next band of its spin lies 0.07 eV higher. Among the states within 0.1 eV of the edge, that vertical distance falls to zero.", "The gap of these bands, 0.77 eV, is well under HSE06's, 2.61, so their edges may be other states than the real ones, or have other shapes.", "The magnetic cell is twice as large as the crystal's primitive cell. That folds the bands, so the next band can be the same one, brought from another wavevector.", "The remaining notes are on the crystal's structure and ground state.", "Without a U, the gap in r²SCAN of a compound with moments on an open d shell can be several times too narrow."]}, "run_times": {"this_property": ["r²SCAN single point with band energies, 7 runs (18 atoms, 144 k-points, spin-polarised): from 13 s (bands at 2 k-points) to 39 s (bands at 320 k-points) on 16 vCPUs (AMD EPYC), summing to 3.1 min.", "BoltzTraP2, band interpolation and Boltzmann transport (18 atoms, 8 bands, 582 irreducible k-points): 17 s on 4 vCPUs (Intel Xeon).", "Together these used 50 vCPU-minutes."]}}